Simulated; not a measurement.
{"guest": "Al", "face": "Rh(110)", "about": "Al in place of Rh, from the face inwards. That bears on whether it gathers at the face of a growing film of Rh, or is buried in it.", "method": "Plane-wave PAW DFT in VASP 6.6.1, with its usual datasets at 450 eV. rev-vdW-DF2 made the structures, from the proposals of the learned potential PET-MAD. RPBE, BEEF-vdW and r²SCAN+rVV10 are single points on those, with all lengths scaled to each one's own lattice. The face is an ideal one, in a small cell with no other defect, and energies are electronic unless they say otherwise. The slab is Rh48, 9.3 Å thick with its lowest 12 atoms held, in a cell of 0.61 nm² by 22.9 Å. Its k-mesh is 3×3 for structures and 4×4 shifted for energies, which are extrapolated from a Gaussian smearing of 0.2 eV, and have a dipole correction. The slab's runs have no spin, and each state was tested for a magnet from one start in rev-vdW-DF2. Against rev-vdW-DF2's, lengths are +1.2% in RPBE, +1.2% in BEEF-vdW, -0.3% in r²SCAN+rVV10. The guest is counted from solid Al, and the atom that it replaces from solid Rh.", "search": "One Rh atom was replaced in each of 4 of its planes. At each site, PET-MAD relaxed 32 starts up to 1.5 Å off the site, and DFT the lowest one or two that stayed within 2.4 Å of it and left the other atoms on theirs. Any structure in which whole planes of the film had slid was set aside, even if lower, since these values are for the unfaulted film. The guest may be lower between the atoms, on top of the face, or where a neighbour has filled the site, none of which is sought here, and nor is any barrier.", "known_errors": ["Our check against measurements, mostly quoted ones, had only lone atoms in pure metals, with no halogen and only two on a lattice site. It added the interstitials' zero-point energies. For the deepest H's energy against the enthalpy of solution in the bulk, in 14 cases (H), rev-vdW-DF2 was off by a mean 0.11 eV (24% of their mean size), and by 21% in the changes between them, which met our mark. The first figure is 42% in RPBE, 52% in BEEF-vdW and 23% in r²SCAN+rVV10. For the face's state against the deepest, beside the enthalpy of segregation, in 15 cases (C, S, Si and H), rev-vdW-DF2 was off by a mean 0.29 eV (23% of their mean size), and by 56% in the changes between them, which missed our mark. The first figure is 25% in RPBE, 25% in BEEF-vdW and 30% in r²SCAN+rVV10. Those on a lattice site were off by 0.70 eV (50%) and 0.75 eV (79%), against measurements that we had marked beforehand as weak.", "In random samples, the differences between a case's states and tops moved by a mean 0.01 eV (1% of their mean size) and at most 0.10 eV, in 174 cases, with two more k-points each way in rev-vdW-DF2. Lone atoms' formation energies then moved by a mean 0.01 eV (1% of their mean size) and at most 0.14 eV, in 171 cases. The Bader charges' grid wasn't tested.", "Our DFT code, a second code with its own datasets, differed on the energies between states and tops by a mean 0.02 eV (1% of their mean size) and at most 0.14 eV, in 122 cases, and in r²SCAN+rVV10 by a mean 0.02 eV (1% of their mean size) and at most 0.15 eV, in 122 cases. It didn't repeat the formation energies.", "On lattice sites, a larger slab moved those differences in rev-vdW-DF2 by a mean 0.11 eV (13% of their mean size) and at most 0.53 eV, in 18 cases, and the formation energies by a mean 0.09 eV (5% of their mean size) and at most 0.59 eV, in 20 cases.", "Between the atoms, a larger slab moved those differences in rev-vdW-DF2 by a mean 0.08 eV (4% of their mean size) and at most 0.37 eV, in 9 cases, and the formation energies by a mean 0.05 eV (4% of their mean size) and at most 0.20 eV, in 9 cases.", "With three times the starts, on the same potential, 1 of 119 states and 1 of 15 tops were new or over 0.05 eV lower."], "sites": [{"site_under_the_outermost_atoms_Å": 0.0, "the_guest_lies": "in the site", "formation_energy_eV": {"rev-vdW-DF2": -2.35, "RPBE": -2.12, "BEEF-vdW": -2.15, "r²SCAN+rVV10": -2.46, "range": "0.34 eV, 15% of their mean size", "signs": "agree"}, "energy_over_that_at_5.2_Å_eV": {"rev-vdW-DF2": -0.49, "RPBE": -0.22, "BEEF-vdW": -0.22, "r²SCAN+rVV10": -0.46, "range": "0.27 eV, 78% of their mean size", "signs": "agree"}, "in_rev-vdW-DF2": {"move_off_the_site_Å": 0.03, "height_over_the_clean_face's_outermost_atoms_Å": -0.03, "nearest_neighbours_Å": {"Rh": [2.59, 2.59, 2.59, 2.6, 2.6, 2.67, 2.67]}, "bader_charge_e": 1.55, "largest_move_of_a_film_atom_Å": 0.04, "it_and_its_neighbours_Å": "Al 0.00 0.00 -0.03; Rh 1.34 1.89 -1.19; Rh -1.34 -1.89 -1.19; Rh 0.00 0.00 -2.62; Rh -2.23 0.62 -1.20; Rh 2.23 -0.62 -1.20; Rh -0.89 2.52 0.03; Rh 0.89 -2.52 0.03"}}, {"site_under_the_outermost_atoms_Å": 1.2, "the_guest_lies": "in the site", "formation_energy_eV": {"rev-vdW-DF2": -2.09, "RPBE": -2.08, "BEEF-vdW": -2.12, "r²SCAN+rVV10": -2.25, "range": "0.17 eV, 8% of their mean size", "signs": "agree"}, "energy_over_that_at_5.2_Å_eV": {"rev-vdW-DF2": -0.23, "RPBE": -0.18, "BEEF-vdW": -0.18, "r²SCAN+rVV10": -0.25, "range": "0.07 eV, 33% of their mean size", "signs": "agree"}, "in_rev-vdW-DF2": {"move_off_the_site_Å": 0.02, "height_over_the_clean_face's_outermost_atoms_Å": -1.18, "nearest_neighbours_Å": {"Rh": [2.58, 2.58, 2.58, 2.58, 2.7, 2.7, 2.72, 2.72, 2.72, 2.72, 2.73]}, "bader_charge_e": 1.94, "largest_move_of_a_film_atom_Å": 0.05, "it_and_its_neighbours_Å": "Al 0.00 0.00 -1.18; Rh 1.33 1.86 0.01; Rh -1.33 -1.86 0.01; Rh -2.21 0.61 0.01; Rh 2.21 -0.61 0.01; Rh -0.90 2.54 -1.21; Rh 0.90 -2.54 -1.21; Rh 1.35 1.90 -2.58; Rh -1.35 -1.90 -2.58; Rh 2.25 -0.63 -2.58; Rh -2.25 0.63 -2.58; Rh 0.00 0.00 -3.92"}}, {"site_under_the_outermost_atoms_Å": 4.0, "the_guest_lies": "in the site", "formation_energy_eV": {"rev-vdW-DF2": -1.91, "RPBE": -1.94, "BEEF-vdW": -1.97, "r²SCAN+rVV10": -2.04, "range": "0.13 eV, 7% of their mean size", "signs": "agree"}, "energy_over_that_at_5.2_Å_eV": {"rev-vdW-DF2": -0.05, "RPBE": -0.04, "BEEF-vdW": -0.04, "r²SCAN+rVV10": -0.05, "range": "0.01 eV, of values near zero", "signs": "agree"}, "in_rev-vdW-DF2": {"move_off_the_site_Å": 0.04, "height_over_the_clean_face's_outermost_atoms_Å": -3.91, "nearest_neighbours_Å": {"Rh": [2.66, 2.66, 2.66, 2.66, 2.67, 2.68, 2.68, 2.68, 2.68, 2.68, 2.68, 2.72]}, "bader_charge_e": 1.98, "largest_move_of_a_film_atom_Å": 0.04, "it_and_its_neighbours_Å": "Al 0.00 0.00 -3.91; Rh -1.33 -1.89 -5.23; Rh 1.33 1.89 -5.23; Rh 2.23 -0.63 -5.23; Rh -2.23 0.63 -5.23; Rh 0.00 0.00 -1.24; Rh 0.89 -2.52 -3.95; Rh -0.89 2.52 -3.95; Rh -1.35 -1.90 -2.59; Rh 1.35 1.90 -2.59; Rh -2.25 0.63 -2.59; Rh 2.25 -0.63 -2.59; Rh 0.00 0.00 -6.63"}}, {"site_under_the_outermost_atoms_Å": 5.2, "the_guest_lies": "in the site", "formation_energy_eV": {"rev-vdW-DF2": -1.87, "RPBE": -1.9, "BEEF-vdW": -1.93, "r²SCAN+rVV10": -2.0, "range": "0.13 eV, 7% of their mean size", "signs": "agree"}, "in_rev-vdW-DF2": {"move_off_the_site_Å": 0.05, "height_over_the_clean_face's_outermost_atoms_Å": -5.28, "nearest_neighbours_Å": {"Rh": [2.64, 2.66, 2.66, 2.66, 2.66, 2.67, 2.67, 2.69, 2.69, 2.69, 2.69, 2.7]}, "bader_charge_e": 1.97, "largest_move_of_a_film_atom_Å": 0.03, "it_and_its_neighbours_Å": "Al 0.00 0.00 -5.28; Rh 0.00 0.00 -7.92; Rh 1.33 1.88 -3.96; Rh -1.33 -1.89 -3.96; Rh 2.23 -0.63 -3.96; Rh -2.23 0.63 -3.96; Rh -0.89 2.52 -5.23; Rh 0.89 -2.52 -5.23; Rh 1.34 1.90 -6.63; Rh -1.34 -1.90 -6.63; Rh 2.24 -0.63 -6.63; Rh -2.25 0.63 -6.63; Rh 0.00 0.00 -2.58"}}], "doubts": ["Some of these results are doubtful; see the notes after them."], "notes_on_the_results": {"doubts": ["The state at 5.2 Å may be a magnet, as its test with spin gave no usable energy."]}, "run_times": ["rev-vdW-DF2 single points on a crystal at several volumes in VASP, 2 runs (1 atoms): 361 to 364 s each on 16 vCPUs (AMD EPYC).", "RPBE single points on a crystal at several volumes in VASP, 2 runs (1 atoms): 19 to 28 s each on 16 vCPUs (AMD EPYC, Intel Xeon).", "BEEF-vdW single points on a crystal at several volumes in VASP, 2 runs (1 atoms): 242 to 347 s each on 16 vCPUs (AMD EPYC, Intel Xeon).", "r²SCAN+rVV10 single points on a crystal at several volumes in VASP, 2 runs (1 atoms): 82 to 100 s each on 16 vCPUs (AMD EPYC).", "a search with the learned potential PET-MAD, 5 runs (48 atoms): 33 to 74 s each on 16 vCPUs (AMD EPYC, Intel Xeon).", "rev-vdW-DF2 relaxation of a slab in VASP, with the learned potential PET-MAD choosing the steps, 6 runs (48 atoms): 760 to 1,099 s each on 16 vCPUs (AMD EPYC, Intel Xeon).", "rev-vdW-DF2 single point on a slab in VASP, with Bader's charges by critic2, 5 runs (48 atoms): 657 to 733 s each on 16 vCPUs (AMD EPYC, Intel Xeon).", "RPBE, BEEF-vdW and r²SCAN+rVV10 single points on a slab in VASP, 5 runs (48 atoms): 1,880 to 3,837 s each on 16 vCPUs (AMD EPYC, Intel Xeon).", "rev-vdW-DF2 test for spin in VASP, 5 runs (48 atoms): 1,999 to 7,636 s each on 16 vCPUs (AMD EPYC, Intel Xeon)."]}